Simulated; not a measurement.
{"formula": "Mg4Rh2GaSi", "space_group": "P-6m2", "property": "plasma frequency and Fermi velocity", "method": {"name": "r²SCAN", "program": "The DFT code and BoltzTraP2 26.3.1", "known_error": "In our tests on 28 metals, its plasma frequencies missed the measured ones by 13% in the median and were mostly too high, most of all in the magnets Fe and FeSn, at 1.7 and 2.6 times the measured."}, "notes": ["BoltzTraP2 interpolated the bands from 312 irreducible k-points. The sums over the Fermi surface are at 300 K, without spin–orbit coupling. The plasma frequency is Drude's, unscreened. All electrons are taken to have one mean free path λ, which isn't calculated. Correlations that make electrons heavier are left out."], "structure": {"cell": {"a": 4.22, "c": 8.893}, "sites": [["Mg", "2g", 0, 0, 0.3352], ["Mg", "2h", "1/3", "2/3", 0.1667], ["Rh", "1a", 0, 0, 0], ["Rh", "1d", "1/3", "2/3", 0.5], ["Ga", "1e", "2/3", "1/3", 0], ["Si", "1f", "2/3", "1/3", 0.5]], "relaxed_in": "r²SCAN", "starting_structure": "a calculated one from the Open Quantum Materials Database"}, "values": {"plasma_frequency_eV": 5.29, "rms_fermi_velocity_1e5_m_per_s": 6.66, "resistivity_times_mean_free_path_1e-16_ohm_m2": 13.3, "lowest_plasma_frequency_eV": 2.22, "highest_plasma_frequency_eV": 6.28, "resistivity_times_mean_free_path_along_best_axis_1e-16_ohm_m2": 9.92, "resistivity_times_mean_free_path_along_worst_axis_1e-16_ohm_m2": 42.3}, "ground_state": {"method": "r²SCAN", "program": "dft", "energy_above_hull_meV_per_atom": 24, "magnetic_order": "none"}, "notes_on_the_results": {"notes": ["The plasma frequency is 6.28 eV in the ab plane and 2.22 along c, with a root mean square of 5.29. On their own k-mesh, these sums have 0.41 states per eV and atom at the Fermi level.", "The resistivity times λ is 9.92 × 10⁻¹⁶ Ω m² in the ab plane and 42.3 along c, with a harmonic mean of 13.3."]}, "run_times": {"this_property": ["r²SCAN single point with band energies, 2 runs (8 atoms, 500 k-points): 17 s (bands at 64 k-points) and 28 s (bands at 150 k-points) on 4 vCPUs (AMD EPYC).", "r²SCAN single point with band energies, 3 runs (8 atoms, 500 k-points): from 9 s (bands at 312 k-points) to 18 s (bands at 320 k-points) on 16 vCPUs (AMD EPYC), summing to 40 s.", "BoltzTraP2, band interpolation and Boltzmann transport, 3 runs (8 atoms): from 7 s (4 bands, 64 irreducible k-points) to 11 s (5 bands, 312 irreducible k-points) on 4 vCPUs (AMD EPYC), summing to 27 s.", "Together these used 15 vCPU-minutes."]}}